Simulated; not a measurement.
{"material": "amorphous SiO₂/largely crystalline HfO₂ with an oxide layer of 50% Ba and 50% Sc", "family": "dipole layers between amorphous silica and largely crystalline hafnia", "design": {"dopant": "Sc", "codopant": "Ba", "share": 50}, "added_cations_1e14_per_cm2": {"Ba": 3.63, "Sc": 3.63}, "method": "Learned potentials made this structure. NEP89 quenched the two films, and PET-MAD relaxed them, and then, with every mass set to 25 u, melted the middle of the stack at 5000 K, held it at 3200 K for 4.5 ps, cooled it to 1400 K in 9 ps and then to 100 K, and relaxed it. r²SCAN at 500 eV (PAW, Γ point, dipole correction) then relaxed it for up to 12 steps, towards 0.12 eV/Å. Atoms tagged 0 stayed where the potentials put them, and those tagged 2 moved as one body. The undoped stacks' and crystalline oxides' values were calculated beforehand in the DFT code, with the same PAW files. A threshold shift is the vacuum step of a blank, which is the same stack with a layer of HfO₂, less this stack's.", "check_against_measurements": "This method missed its check: for six elements, differences between mean shifts were 0.32 V off, where 0.25 was allowed and predicting no change gives 0.44. That supports a large change's direction, and not its size. The other quantities are unchecked. No measured shift was compared for Ba. Measured with Sc alone, in other stacks: −0.05 V for a whole film of its oxide, with fixed charge taken out (Adachi et al., ECS Transactions 11(4), 157, 2007).", "limits": "There is no silicon channel, gate metal or fixed charge, and the layer was put at the interface by hand. The potentials have no explicit long-range electrostatics. PET-MAD's energies favour large dipoles more than r²SCAN's do, so it probably exaggerates differences between layers. The slab's free faces can set its gap. The melt's height is fixed by an assumed volume for each oxide, which the added thickness mostly repeats.", "note": "This is one small glass. Its step scatters from glass to glass by 0.6 to 1.2 V, depending on the layer, so only the mean of many is a prediction. A state's shares are as the DFT code divides it among the atoms, and another division would give other shares.", "zero_of_the_shifts": "The blank only adds HfO₂ to HfO₂, which should shift nothing, yet its vacuum step lies 0.26 ± 0.05 V from that of the stack with no layer, for an unknown cause. So the zero of these shifts is unsure by about that much, and those from the blank were mostly more negative than the measured ones.", "threshold_shift_of_all_cells_V": {"mean": -0.88, "standard_error": 0.081, "cells": 128, "mean_from_the_stack_with_no_layer": -0.615}, "r2SCAN": {"vacuum_step_hafnia_less_silica_eV": -0.42, "slab_gap_eV": 4.06, "highest_filled_state_shares": {"Si": 0.0, "O": 0.94, "Hf": 0.06, "Ba": 0.0, "Sc": 0.01}, "lowest_empty_state_shares": {"Si": 0.02, "O": 0.45, "Hf": 0.09, "Ba": 0.11, "Sc": 0.33}, "threshold_shift_V": -1.106, "largest_force_left_eV_per_angstrom": 0.089, "dopants": {"Ba": {"effective_coordination_number": 4.31, "oxygen_bond_angstrom": 2.665, "share_of_its_oxygens_on_Si": 0.68, "share_of_its_oxygens_on_Hf": 0.42}, "Sc": {"effective_coordination_number": 5.16, "oxygen_bond_angstrom": 2.085, "share_of_its_oxygens_on_Si": 0.48, "share_of_its_oxygens_on_Hf": 0.67}}, "Si_O_Si_bridges": 41, "oxygens_on_one_Si": 14, "O_O_bonds": 0}, "structure_from_the_learned_potentials": {"cell_angstrom": [10.5, 10.5, 29.0], "elements": "Si Si O O Si O Si O Si Si O O O O O O Si O O Si O O Si O O O O O Si O O O O Si O O Si Si O O Si O Si Si O O Si Si O O O O O O Si O O O O O O O Si O O Si O Si Si O O Si O O O Hf Hf O Hf Hf O Hf Hf O O O O O O Hf O O O O O O O O O Hf Hf O O O Hf Hf O O O Hf O O O O Hf O Hf O O Hf Hf O Hf Hf Hf Hf O O O O O Hf O Hf O O O O O Hf O O O Hf O O Ba Sc O O Ba O O O Ba O Sc Sc Sc O O Ba", "tags": "101011110001111000100001101100000001100111100011101010011100011000010001112212221112122122111221222121121112122221211122121121211122221121211122111111111111111111", "positions_angstrom": [[0.517, 4.033, 12.089], [3.743, 7.962, 6.098], [8.171, 5.981, 12.967], [6.683, 7.696, 7.993], [9.256, 5.254, 13.952], [1.23, 7.718, 9.496], [4.821, 1.469, 12.436], [2.717, 5.611, 9.108], [7.82, 4.75, 7.151], [2.595, 2.684, 7.427], [5.491, 1.182, 6.264], [0.488, 2.602, 12.984], [4.024, 5.274, 12.953], [4.913, 9.233, 15.536], [6.262, 9.551, 9.971], [7.615, 5.301, 8.669], [2.109, 6.927, 8.407], [10.08, 1.79, 8.264], [6.279, 6.832, 10.396], [6.416, 6.373, 8.877], [4.412, 10.348, 8.226], [3.906, 3.559, 7.746], [4.159, 0.345, 6.69], [7.147, 8.432, 12.163], [4.481, 8.385, 11.594], [9.396, 4.462, 6.988], [3.788, 2.714, 12.514], [6.288, 2.046, 12.899], [6.806, 7.455, 6.381], [1.114, 6.364, 7.275], [6.284, 1.548, 8.761], [2.072, 2.208, 8.864], [2.573, 7.153, 5.246], [4.028, 4.717, 8.867], [5.128, 5.672, 8.214], [9.853, 3.99, 11.037], [10.488, 8.775, 9.305], [6.64, 1.864, 7.195], [7.368, 5.939, 6.126], [1.994, 4.332, 11.53], [10.499, 1.286, 12.137], [0.211, 5.143, 13.272], [7.476, 7.394, 13.414], [9.496, 8.738, 6.453], [3.752, 9.564, 5.798], [1.523, 3.654, 6.754], [4.448, 0.247, 15.163], [0.816, 1.225, 9.188], [4.412, 4.198, 10.387], [0.493, 5.216, 5.058], [8.59, 3.86, 14.507], [6.892, 3.44, 6.918], [8.905, 1.123, 11.833], [9.544, 8.254, 8.014], [1.056, 6.641, 5.683], [9.658, 8.942, 10.662], [0.825, 10.138, 8.877], [0.791, 1.406, 10.759], [3.296, 7.754, 7.662], [2.926, 1.389, 6.537], [8.011, 1.134, 6.798], [8.679, 8.288, 14.096], [3.578, 4.208, 11.86], [10.473, 7.84, 5.501], [5.292, 7.533, 5.765], [9.605, 1.288, 6.77], [10.063, 10.273, 6.388], [5.389, 0.322, 9.471], [0.107, 3.94, 6.05], [7.954, 8.522, 5.911], [10.096, 2.412, 5.661], [5.926, 8.326, 11.014], [7.816, 8.74, 16.829], [8.869, 9.676, 19.427], [1.893, 4.065, 22.125], [8.613, 0.564, 23.507], [7.164, 2.556, 18.644], [4.611, 7.57, 21.932], [3.366, 0.566, 23.516], [6.027, 2.316, 22.406], [6.34, 0.612, 18.431], [9.624, 8.048, 16.058], [7.33, 2.044, 14.746], [9.864, 4.068, 21.921], [0.741, 2.271, 20.356], [9.863, 0.567, 21.925], [4.662, 2.32, 23.883], [5.768, 9.254, 20.293], [4.612, 0.57, 21.929], [0.78, 5.816, 22.407], [2.544, 7.826, 18.123], [9.041, 2.078, 19.119], [10.357, 7.256, 17.803], [9.861, 7.568, 21.922], [1.892, 7.568, 22.127], [10.479, 4.43, 17.516], [9.91, 2.319, 23.881], [7.47, 9.317, 23.93], [7.47, 5.812, 23.936], [7.12, 9.213, 18.753], [6.027, 9.316, 22.409], [3.519, 2.197, 19.655], [6.974, 5.888, 16.693], [2.22, 2.317, 23.942], [9.901, 7.696, 19.767], [10.378, 0.569, 19.685], [9.498, 6.094, 15.343], [2.221, 9.317, 23.941], [0.686, 9.215, 20.296], [3.365, 7.566, 23.518], [7.142, 0.566, 22.115], [4.612, 4.074, 21.931], [1.892, 0.566, 22.128], [1.964, 4.13, 19.007], [0.779, 2.316, 22.41], [6.054, 2.352, 20.332], [6.695, 5.822, 18.733], [8.187, 4.469, 18.827], [9.911, 9.313, 23.881], [8.616, 7.563, 23.508], [10.437, 3.906, 19.49], [7.469, 2.314, 23.93], [4.726, 0.727, 19.844], [4.075, 7.862, 19.587], [0.778, 9.316, 22.41], [1.771, 5.898, 17.95], [7.142, 4.066, 22.116], [7.569, 2.857, 16.649], [5.555, 7.68, 18.177], [3.028, 0.443, 15.927], [7.139, 7.564, 22.123], [3.365, 4.066, 23.517], [9.911, 5.814, 23.878], [8.615, 4.064, 23.506], [0.293, 5.876, 20.143], [0.732, 9.065, 15.854], [4.662, 5.817, 23.893], [7.948, 7.311, 19.38], [2.219, 5.817, 23.937], [3.999, 4.119, 19.832], [0.808, 0.418, 17.976], [3.534, 9.823, 19.078], [4.664, 9.319, 23.887], [6.025, 5.814, 22.414], [6.163, 7.097, 14.273], [5.452, 4.071, 18.355], [0.485, 1.251, 15.429], [2.209, 9.671, 17.395], [0.33, 10.443, 12.981], [5.514, 1.439, 15.485], [4.628, 4.314, 15.497], [3.26, 6.028, 19.53], [4.285, 0.329, 13.486], [2.805, 5.591, 16.37], [3.212, 7.691, 13.471], [4.838, 0.994, 10.853], [9.03, 9.666, 12.414], [8.676, 4.615, 16.67], [6.16, 7.801, 16.136], [8.53, 0.642, 14.697], [5.612, 5.804, 20.356], [7.62, 3.22, 10.779]]}, "structure_after_r2SCAN": {"cell_angstrom": [10.5, 10.5, 29.0], "elements": "Si Si O O Si O Si O Si Si O O O O O O Si O O Si O O Si O O O O O Si O O O O Si O O Si Si O O Si O Si Si O O Si Si O O O O O O Si O O O O O O O Si O O Si O Si Si O O Si O O O Hf Hf O Hf Hf O Hf Hf O O O O O O Hf O O O O O O O O O Hf Hf O O O Hf Hf O O O Hf O O O O Hf O Hf O O Hf Hf O Hf Hf Hf Hf O O O O O Hf O Hf O O O O O Hf O O O Hf O O Ba Sc O O Ba O O O Ba O Sc Sc Sc O O Ba", "tags": "101011110001111000100001101100000001100111100011101010011100011000010001112212221112122122111221222121121112122221211122121121211122221121211122111111111111111111", "positions_angstrom": [[0.487, 4.068, 12.038], [3.743, 7.962, 6.098], [8.055, 5.865, 12.699], [6.683, 7.696, 7.993], [9.045, 5.114, 13.778], [1.227, 7.72, 9.493], [4.577, 1.359, 12.308], [2.725, 5.618, 9.111], [7.82, 4.75, 7.151], [2.595, 2.684, 7.427], [5.491, 1.182, 6.264], [0.522, 2.648, 12.931], [4.079, 5.177, 12.931], [4.45, 8.932, 15.24], [6.291, 9.603, 9.926], [7.615, 5.301, 8.669], [2.109, 6.927, 8.407], [10.08, 1.79, 8.264], [6.251, 6.843, 10.38], [6.416, 6.373, 8.877], [4.412, 10.348, 8.226], [3.906, 3.559, 7.746], [4.159, 0.345, 6.69], [7.133, 8.478, 12.038], [4.428, 8.425, 11.431], [9.396, 4.462, 6.988], [3.61, 2.653, 12.439], [6.076, 1.864, 12.74], [6.806, 7.455, 6.381], [1.114, 6.364, 7.275], [6.284, 1.548, 8.761], [2.072, 2.208, 8.864], [2.573, 7.153, 5.246], [4.028, 4.717, 8.867], [5.128, 5.672, 8.214], [9.87, 3.959, 10.945], [10.488, 8.794, 9.308], [6.64, 1.864, 7.195], [7.368, 5.939, 6.126], [1.969, 4.464, 11.536], [10.486, 1.343, 12.102], [0.062, 5.138, 13.219], [7.459, 7.323, 13.169], [9.496, 8.738, 6.453], [3.752, 9.564, 5.798], [1.523, 3.654, 6.754], [4.153, 0.009, 14.96], [0.821, 1.212, 9.174], [4.393, 4.162, 10.374], [0.493, 5.216, 5.058], [8.369, 3.674, 14.209], [6.892, 3.44, 6.918], [8.886, 1.24, 11.81], [9.544, 8.254, 8.014], [1.056, 6.641, 5.683], [9.678, 9.018, 10.66], [0.846, 10.132, 8.829], [0.808, 1.361, 10.744], [3.296, 7.754, 7.662], [2.926, 1.389, 6.537], [8.011, 1.134, 6.798], [8.716, 8.126, 13.85], [3.539, 4.175, 11.829], [10.473, 7.84, 5.501], [5.292, 7.533, 5.765], [9.605, 1.288, 6.77], [10.063, 10.273, 6.388], [5.369, 0.331, 9.441], [0.107, 3.94, 6.05], [7.954, 8.522, 5.911], [10.096, 2.412, 5.661], [5.901, 8.366, 10.932], [7.444, 8.499, 16.532], [8.483, 9.429, 19.094], [1.453, 3.833, 21.85], [8.173, 0.332, 23.232], [6.761, 2.297, 18.378], [4.171, 7.338, 21.656], [2.926, 0.334, 23.241], [5.587, 2.084, 22.131], [5.925, 0.364, 18.142], [9.338, 7.916, 15.86], [7.122, 1.761, 14.513], [9.424, 3.836, 21.645], [0.31, 2.036, 20.089], [9.422, 0.335, 21.649], [4.222, 2.088, 23.608], [5.387, 9.016, 20.016], [4.172, 0.338, 21.653], [0.34, 5.584, 22.131], [2.3, 7.546, 17.729], [8.63, 1.822, 18.821], [10.05, 7.053, 17.576], [9.421, 7.336, 21.646], [1.452, 7.336, 21.851], [10.063, 4.186, 17.252], [9.47, 2.087, 23.605], [7.03, 9.085, 23.655], [7.03, 5.58, 23.66], [6.722, 8.966, 18.469], [5.587, 9.084, 22.133], [3.139, 1.961, 19.354], [6.492, 5.6, 16.413], [1.779, 2.085, 23.667], [9.482, 7.461, 19.515], [9.98, 0.325, 19.418], [9.095, 5.934, 15.197], [1.78, 9.085, 23.666], [0.27, 8.972, 20.028], [2.924, 7.335, 23.243], [6.702, 0.334, 21.84], [4.172, 3.842, 21.656], [1.452, 0.335, 21.853], [1.541, 3.879, 18.752], [0.339, 2.084, 22.135], [5.675, 2.093, 20.059], [6.266, 5.583, 18.456], [7.764, 4.231, 18.549], [9.471, 9.081, 23.606], [8.176, 7.331, 23.232], [10.019, 3.667, 19.23], [7.029, 2.082, 23.654], [4.322, 0.478, 19.57], [3.696, 7.589, 19.318], [0.338, 9.084, 22.134], [1.37, 5.666, 17.698], [6.702, 3.834, 21.841], [7.236, 2.632, 16.366], [5.182, 7.444, 17.893], [2.798, 0.338, 15.788], [6.699, 7.332, 21.848], [2.924, 3.834, 23.242], [9.471, 5.582, 23.602], [8.175, 3.832, 23.23], [-0.152, 5.631, 19.883], [0.444, 8.926, 15.666], [4.222, 5.585, 23.617], [7.544, 7.058, 19.086], [1.779, 5.585, 23.662], [3.542, 3.894, 19.569], [0.476, 0.192, 17.754], [3.103, 9.549, 18.899], [4.224, 9.087, 23.612], [5.585, 5.582, 22.139], [6.132, 7.076, 13.992], [5.03, 3.826, 18.1], [0.288, 1.259, 15.396], [1.902, 9.426, 17.146], [0.272, 10.518, 12.985], [5.368, 1.053, 15.265], [4.283, 3.925, 15.386], [2.754, 5.815, 19.352], [3.967, 0.213, 13.3], [2.391, 5.17, 16.172], [3.028, 7.567, 13.173], [4.619, 0.943, 10.731], [8.969, 9.755, 12.458], [8.273, 4.409, 16.426], [5.806, 7.535, 15.855], [8.345, 0.356, 14.408], [5.144, 5.614, 20.058], [7.561, 3.327, 10.862]]}, "run_times": ["melt and quench of 2 cells with the learned potential PET-MAD, 64 runs (162 atoms): 1,989 to 7,762 s each on 4 vCPUs (AMD EPYC, Intel Xeon).", "r²SCAN relaxation, 128 runs (162 atoms): 109 to 644 s each on 16 vCPUs (AMD EPYC, Intel Xeon).", "HSE06 single point, 4 runs (162 atoms): 524 to 730 s each on 16 vCPUs (AMD EPYC)."]}